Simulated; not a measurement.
{"formula": "ZrCl4", "space_group": "P2/c", "property": "relaxed structure and ground state", "method": {"name": "vdW-DF2", "program": "VASP 6.6.1", "in_general": "The crystal is relaxed with density functional theory in VASP, a plane-wave PAW code, using vdW-DF2, a nonlocal van der Waals functional, with spin. DFT starts from a learned potential's guess (PET-MAD or PET-OMat) where that lies near the starting structure, and from the starting structure too where the guess goes far. A few collinear magnetic orders are tried wherever a moment survives, and the relaxation keeps the starting symmetry unless such an order lowers it. All this is at 0 K, for perfectly ordered crystals, without zero-point energy, spin–orbit coupling or a Hubbard U. VASP gives the energies, forces and stresses, and our own optimiser moves the atoms and the cell, with the stress corrected for the finite cutoff.", "caveats": ["A structure of 1931 has it as cubic. This is the accepted monoclinic one, with chains of octahedra."]}, "structure": {"cell": {"a": 6.436, "b": 7.559, "c": 6.386, "beta": 109.22}, "sites": [["Zr", "2e", 0, 0.1692, 0.25], ["Cl", "4g", 0.2299, 0.1085, 1.0004], ["Cl", "4g", 0.257, 0.3678, 0.4831]], "relaxed_in": "vdW-DF2", "starting_structure": "a measured one from the Crystallography Open Database", "before_relaxation": {"space_group": "P2/c", "cell": {"a": 6.361, "b": 7.407, "c": 6.256, "beta": 109.3}, "sites": [["Zr", "2e", 0, 0.1641, 0.25], ["Cl", "4g", 0.2263, 0.1076, 0.9978], ["Cl", "4g", 0.2552, 0.3629, 0.4795]]}}, "values": {"volume_Å3_per_atom": 29.34, "density_g_per_cm3": 2.64, "formation_energy_eV_per_atom": -2.112, "band_gap_eV": 3.42, "least_direct_gap_eV": 3.46, "magnetic_order": "none"}, "measured": ["Measured at an unlisted temperature: a = 6.361 Å, b = 7.407 Å, c = 6.256 Å and β = 109.30° (Krebs, Zeitschrift für anorganische und allgemeine Chemie 378, 263, 1970; COD 1537550). The relaxed volume is 5.5% larger. In the measured cell, the relaxed fractional coordinates put every atom within 0.05 Å of its measured place."], "notes_on_the_results": {"notes": ["Relaxed ZrCl₄: space group P2/c, 10 atoms in the primitive cell, 29.34 Å³ per atom, 2.64 g/cm³", "Neighbours: Zr has 6 Cl (2 at 2.36, 2 at 2.55 and 2 at 2.76 Å) [ZrCl₆ octahedron, uneven bonds, angles 79 to 101°]. Cl1 has 2 Zr at 2.55 and 2.76 Å (101° apart). Cl2 has 1 Zr at 2.36 Å.", "The strongest bonds, judged by their lengths, form chains, and the shortest contact between those is Cl–Cl at 3.66 Å.", "Formation energy: −2.112 eV per atom, from hcp Zr (space group P6_3/mmc) and Cl₂ molecules.", "Magnetism: no moments survive from a start with parallel spins.", "Band gap (vdW-DF2): 3.42 eV, indirect, from Γ to the zone-boundary point k = (0.5, 0.5, 0). The least direct gap is 3.46 eV, at a point near k = (0.35, 0, −0.43). Here k is in the reciprocal axes of the conventional cell."]}, "run_times": {"this_calculation": ["VASP, vdW-DF2 single point (10 atoms, 16 k-points, spin-polarised, light settings): 44 s on 16 vCPUs (Intel Xeon).", "The learned potential PET-OMat, finite-difference Hessian to precondition DFT's relaxation, 2 runs (10 atoms): 8 to 12 s each on 4 vCPUs.", "VASP, vdW-DF2 relaxation, 2 runs (10 atoms): 2.7 min (16 k-points, 7 steps) and 3.1 min (72 k-points, 3 steps) on 16 vCPUs.", "VASP, vdW-DF2 single point with band energies (10 atoms, 36 k-points, bands at 142 k-points): 1.7 min on 16 vCPUs (AMD EPYC).", "Together these used 2.2 vCPU-hours."]}}